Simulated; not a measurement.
{"formula": "Sr12Co10O27", "space_group": "P1", "property": "magnetic ground state among collinear orders", "method": {"name": "r²SCAN+U (U = 2.3 eV on Co)", "program": "dft", "known_error": "On oxides and halides with a U in our tests, it told rightly whether a magnet has a net moment or is an antiferromagnet in 158 of 184, missed measured ordered moments by 0.3 μB on average, and gave an order to 10 of 11 that really have none. Its competing phases and elements may have used any of our builds. Put on one zero, their energies agreed within 0.13 meV per atom in nine of ten, but about one magnetic run in fifty ended in another state."}, "notes": ["The moments are spins alone, and a site's is that within a sphere whose radius is about 0.4 of its atom's shortest bond.", "A label such as Co1 counts that element's sites, in the structure's order.", "In our tests on oxides, the gap in r²SCAN with a U missed measured ones by 0.5 eV on average, and was about as often too wide as too narrow."], "caution": "Some of these results are doubtful; see the notes after them.", "structure": {"cell": {"a": 9.384, "b": 9.422, "c": 10.043, "alpha": 90.31, "beta": 117.68, "gamma": 119.58}, "sites": [["Sr", "1a", 0, 0, 0], ["Sr", "1a", 0.0051, 0.4994, 0.499], ["Sr", "1a", 0.187, 0.9157, 0.7448], ["Sr", "1a", 0.1836, 0.4097, 0.2489], ["Sr", "1a", 0.3546, 0.137, 0.5079], ["Sr", "1a", 0.374, 0.649, 0.0143], ["Sr", "1a", 0.4484, 0.5478, 0.7365], ["Sr", "1a", 0.465, 0.055, 0.2408], ["Sr", "1a", 0.627, 0.2708, 0.0093], ["Sr", "1a", 0.6368, 0.7833, 0.4992], ["Sr", "1a", 0.8191, 0.6968, 0.2562], ["Sr", "1a", 0.8214, 0.1841, 0.7461], ["Co", "1a", 0.0343, 0.6674, 0.0599], ["Co", "1a", 0.2176, 0.2524, 0.8336], ["Co", "1a", 0.2221, 0.7573, 0.3379], ["Co", "1a", 0.4066, 0.3446, 0.1238], ["Co", "1a", 0.4142, 0.849, 0.6267], ["Co", "1a", 0.6022, 0.4417, 0.4131], ["Co", "1a", 0.6045, 0.9423, 0.9163], ["Co", "1a", 0.7936, 0.5439, 0.6909], ["Co", "1a", 0.8227, 0.0452, 0.2128], ["Co", "1a", 1.0014, 0.1475, 0.5358], ["O", "1a", 0.1133, 0.3567, 0.6903], ["O", "1a", 0.1258, 0.8725, 0.2023], ["O", "1a", 0.1596, 0.3112, 0.9812], ["O", "1a", 0.1656, 0.8128, 0.4823], ["O", "1a", 0.2848, 0.7085, 0.1919], ["O", "1a", 0.2869, 0.2105, 0.6931], ["O", "1a", 0.3015, 0.1351, 0.9798], ["O", "1a", 0.307, 0.6416, 0.4789], ["O", "1a", 0.3432, 0.7419, 0.7685], ["O", "1a", 0.3442, 0.2417, 0.272], ["O", "1a", 0.4778, 0.4522, 0.9816], ["O", "1a", 0.4798, 0.9542, 0.4807], ["O", "1a", 0.5118, 0.5509, 0.2694], ["O", "1a", 0.521, 0.0605, 0.7715], ["O", "1a", 0.5343, 0.9839, 0.0565], ["O", "1a", 0.5391, 0.4902, 0.5593], ["O", "1a", 0.6567, 0.3799, 0.2692], ["O", "1a", 0.6606, 0.8818, 0.768], ["O", "1a", 0.7095, 0.838, 0.06], ["O", "1a", 0.71, 0.3383, 0.5707], ["O", "1a", 0.8219, 0.9435, 0.37], ["O", "1a", 0.8553, 0.6512, 0.5461], ["O", "1a", 0.8564, 0.1463, 0.0601], ["O", "1a", 0.9583, 0.5444, 0.1813], ["O", "1a", 0.9657, 0.047, 0.6878], ["O", "1a", 0.9941, 0.2504, 0.3775], ["O", "1a", 0.9726, 0.712, 0.8752]], "relaxed_in": "r²SCAN+U (U = 2.3 eV on Co)", "starting_structure": "a calculated one from the Materials Project"}, "values": {"magnetic_order": "ferrimagnetic", "kind_of_order_is_decided_in_this_method": true, "net_moment_μB_per_formula_unit": 0.0, "site_moments_μB": {"Co1": 2.61, "Co3": 0.05, "Co6": -0.06, "Co8": -2.61, "Co9": -1.74, "Co10": 1.75, "O1": -0.04, "O2": 0.21, "O5": 0.2, "O6": 0.09, "O15": -0.08, "O16": -0.21, "O20": -0.21, "O22": -0.21, "O24": 0.22}, "list_of_orders": [{"order": "spins opposed in all of the Co10–Co9 pairs at 2.75 Å, all of the Co1–Co9 pairs at 5.34 Å, all of the Co10–Co8 pairs at 5.48 Å, none at 5.52 Å and none of the Co1–Co9 pairs at 5.76 Å", "energy_meV_per_magnetic_atom": -55}, {"order": "the ground state's order (spins opposed in all of the Co10–Co9 pairs at 2.75 Å, all of the Co1–Co9 pairs at 5.34 Å, all of the Co10–Co8 pairs at 5.48 Å, all at 5.52 Å and all of the Co1–Co9 pairs at 5.76 Å)", "energy_meV_per_magnetic_atom": -55}, {"order": "spins opposed in all of the Co10–Co9 pairs at 2.75 Å, none of the Co1–Co9 pairs at 5.34 Å, all of the Co10–Co8 pairs at 5.48 Å, none at 5.52 Å and none of the Co1–Co9 pairs at 5.76 Å", "energy_meV_per_magnetic_atom": -55}, {"order": "parallel spins", "energy_meV_per_magnetic_atom": 0}]}, "ground_state": {"method": "r²SCAN+U", "program": "dft", "energy_above_hull_meV_per_atom": 12}, "notes_on_the_results": {"notes": ["By their coarse meshes of k-points, the list's energies can be several meV off.", "Its opposed Co moments are equal, as in an antiferromagnet, and it counts as ferrimagnetic only because no symmetry relates their sites. Spins are opposed in all of the Co10–Co9 pairs at 2.75 Å and in all of the Co1–Co8 pairs at 3.13 Å.", "This is the lowest state found from 44 collinear starts. The list's distances and energies, per magnetic atom, are from rougher runs with fewer k-points, on the structure relaxed from parallel spins. With the two compared states relaxed and with the full k-points, this state lies 60 meV per magnetic atom below parallel spins. The list leaves out further states, from −55 up. The atoms that count as magnetic here are 2/5 of the Co.", "The electrons with a U may settle in several states, and this is the lowest that a search found in this cell. A run that starts from free atoms' orbitals, with high parallel spins, ends instead in another insulating state. Before DFT's relaxation, which may have begun from a structure that a learned potential had relaxed, that lies 58 meV per atom above the lowest state that a search of the orbitals finds."]}}